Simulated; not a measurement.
{"formula": "Ba2RhZn3", "space_group": "Fmmm", "property": "orbital make-up of the electronic states", "method": {"name": "r²SCAN, with Löwdin's projections of the states", "program": "our DFT code", "known_error": "In our tests on 61 crystals, our DFT code and VASP agreed within 0.05 eV on a centre and 1 point on a share nine times in ten, but another choice of orbitals often changes a share by 10 to 60% of itself, and typically moves a centre by 0.1 eV, or by 0.3 for an early metal's d and 0.7 for a metal's p."}, "notes": ["Our DFT code projects the states on free atoms' orbitals, made orthogonal by Löwdin's method, and our own script averages over energy, so counts and shares are approximate.", "A shell's centre is the mean energy of the middle 80% of its filled states, over all its element's atoms, and its marks are the means around their 10% and 90% points. Its count includes its share of the bonds, so a formally empty shell has one too.", "In our tests against measurement (in arXiv:1505.05245 and arXiv:2007.11150), r²SCAN put the d states of Zn and Cd 1.6 to 3.2 eV too high.", "Energies are from the Fermi level, and states are counted down to −12 eV, or −17 for Ba 5p and Zn 3d. A shell may have gaps between its marks, so its centre is a mean and needn't be a level. Weight in a distant band can pull a mark far out, and the centre too.", "Densities of states are of both spins, and are converged to about 5%, except beside narrow peaks and in dips. Those at the Fermi level are averaged over about 0.1 eV, so beside a steep edge they take in its tail.", "The empty d shell of Ba is projected on for the shares, and not for the counts.", "The d shell of Ba is wide enough to take in part of the neighbours' states, so its weight at the Fermi level can be too high.", "These states are calculated without spin–orbit coupling, which would split Ba 5p."], "caution": "Some of these results are doubtful; see the notes after them.", "values": {"filled_shells": {"Ba 5p": {"electrons_per_atom": 6.0, "centre_eV": -13.81, "lower_mark_eV": -14.0, "upper_mark_eV": -13.6}, "Rh 4d": {"electrons_per_atom": 9.0, "centre_eV": -1.72, "lower_mark_eV": -2.7, "upper_mark_eV": -1.1}, "Zn 3d": {"electrons_per_atom": 10.0, "centre_eV": -7.39, "lower_mark_eV": -7.6, "upper_mark_eV": -7.2}}, "states_at_the_fermi_level_per_eV_per_atom": 0.73, "mean_states_per_eV_per_atom_in_ranges_from_the_fermi_level": {"−1.5 to 0 eV": 0.57, "−0.3 to 0 eV": 0.63, "0 to 0.3 eV": 0.63, "0 to 1.5 eV": 0.83}, "shares_at_the_fermi_level_percent": {"Ba 5d": 41, "Rh 4d": 11, "Zn 3d": 1, "the rest": 47}, "states_at_the_fermi_level_per_eV_per_atom_of_its_element": {"Ba 5d": 0.9, "Rh 4d": 0.49, "Zn 3d": 0.009}}, "structure": {"cell": {"a": 9.134, "b": 9.235, "c": 15.269}, "sites": [["Ba", "8f", 0.25, 0.25, 0.25], ["Ba", "8h", 0, 0.2435, 0], ["Rh", "8i", 0, 0, 0.1609], ["Zn", "8i", 0, 0, 0.3244], ["Zn", "16n", 0.2444, 0, 0.086]], "relaxed_in": "r²SCAN", "starting_structure": "a calculated one from the Alexandria database"}, "ground_state": {"method": "r²SCAN", "program": "our DFT code", "energy_above_hull_meV_per_atom": 79, "magnetic_order": "none"}, "notes_on_the_results": {"notes": ["Within 1.5 eV of the Fermi level the density of states, per eV and atom and averaged over about 0.1 eV, is highest (1.62) at the lower end of that range. Within 1.5 eV of the Fermi level it is lowest (0.30) at −0.45 eV.", "The rest of the states lies in shells that aren't named, such as most elements' outer s, or in no orbital, as between the atoms. At the Fermi level it is so large that the named shells are a poor description. Most metals' empty p shells aren't projected on, so their neighbours' counts and shares take in part of that weight."]}, "run_times": {"this_property": ["Our DFT code, r²SCAN single point with density of states, 2 runs (12 atoms, 6×6×6 k-mesh, 11×11×11 k-mesh for the density of states): 49 to 53 s each on 16 vCPUs (AMD EPYC).", "Of these, the runs added for the analysis of the shells (methods run: r²SCAN) used 14 vCPU-minutes.", "Of these, the runs added for the analysis of the Fermi level (methods run: r²SCAN) used 13 vCPU-minutes.", "A calculation may also rest on runs that weren't added for it."]}}